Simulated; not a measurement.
{"fragment": "HCHO", "formula": "CH2O", "face": "NiAl(110)", "about": "Part of a network of reactions for the thermal atomic layer deposition of NiAl on itself. The slab was cut from the crystal at rev-vdW-DF2's lattice (a = 2.881 Å), and is 6.2 Å thick, with its lowest 50% of atoms held and Al and Ni outermost. In rev-vdW-DF2 it had the lowest surface energy of 8 endings of 5 low-index faces that aren't polar, each in its smallest cell, at chemical potentials midway between those of the film's equilibria with its two neighbouring solids. In rev-vdW-DF2's tests of this slab with Cl, CO and an adatom, a finer k-mesh than the energies' moved an energy of adsorption by up to 0.02 eV (1.2%), a wider cell (where the site was the same) by 0.01 eV (1.1%), and more held layers by 0.04 eV (2.9%), where the percentages are of those energies' mean size.", "method": "Plane-wave PAW DFT. rev-vdW-DF2 made the structures and vibrations, from starts that learned potentials proposed, and r²SCAN+rVV10, optB88-vdW and RPBE are single points on those structures. optB88-vdW is close kin to rev-vdW-DF2, so their agreement shows little, and RPBE has no dispersion, so it binds large fragments too weakly. A star marks what is adsorbed. Each fragment is alone in its cell on a clean face, where a film that grows is crowded and rough. Energies are electronic, with no zero-point energy unless they say so. The slab is Al32Ni32, with its lowest 32 atoms held, in a cell of 0.94 nm² by 22.5 Å, with a dipole correction. Its k-mesh is 2×2 shifted for structures and 3×3 for energies, which are extrapolated from a Gaussian smearing of 0.2 eV. Each energy had a search for lower electronic states. rev-vdW-DF2's also tested for a magnet, and the other methods have spin only where it found one. Free molecules and solids were relaxed in rev-vdW-DF2 too, in cells and meshes of their own, and each method has one cutoff for them and the slab. Atoms count as bonded within 1.22 times the sum of their covalent radii plus 0.1 Å, and hollows of different stacking aren't told apart. Wavenumbers are with the slab held still, so by the reduced mass the stretch of a bond to one of its atoms is too low, by up to about half where that atom is much the lighter.", "search": "The learned potential PET-MAD relaxed 40 starts, which were made by docking it at random sites. It then tried 16 changes to the lowest. Another learned potential relaxed 96 more starts. DFT relaxed 5 of the proposed structures.", "known_errors": ["Against 9 binding energies of H, O and small molecules on Ru, Rh and Ir, derived from measurements, the mean absolute error was 0.33 eV (29% of the mean size) in rev-vdW-DF2, 0.49 (43%) in r²SCAN+rVV10, 0.33 (29%) in optB88-vdW and 0.29 (25%) in RPBE. In rev-vdW-DF2, all of them were too strong. RPBE's error is mostly that of NH₃ and two alkanes, which it binds too weakly or not at all. In rev-vdW-DF2, 7 differences between them of over 0.2 eV (0.61 on average) were 25% off, and 100% had the right sign. So rev-vdW-DF2 missed our pass mark (0.2 eV and 25%, with differences under 50% off and 85% right in sign). Trends between faces are barely tested. No measured case had a halogen, a precursor or a large ligand, or was on Mo or a compound.", "A random 75 early fragments were searched again, about three times as hard and from another seed. In rev-vdW-DF2 that found a state over 0.1 eV lower (3% of a mean formation energy) in 6 of them, by at most 0.8 eV. The larger ones among them had had about 50 to 65 starts on PET-MAD, where later ones have 112."], "adsorption_energy_eV": {"reaction": "HCHO(g) → HCHO*", "rev-vdW-DF2": -1.22, "r²SCAN+rVV10": -1.4, "optB88-vdW": -1.26, "RPBE": -0.43, "range": "0.97 eV, 90% of their mean size (0.18 eV without RPBE)", "signs": "agree"}, "formation_energy_eV": {"reaction": "CH4(g) + H2O(g) → HCHO* + 2 H2(g)", "rev-vdW-DF2": 1.12, "r²SCAN+rVV10": 1.21, "optB88-vdW": 1.0, "RPBE": 1.94, "range": "0.94 eV, 71% of their mean size (0.21 eV without RPBE)", "signs": "agree"}, "desorption": {"about": "Whole, by detailed balance with an ideal gas, assuming that every collision sticks with no barrier, on 15 sites a nm². It may react sooner. The adsorbate's atoms vibrate harmonically on a rigid slab, with imaginary modes and those under 50 cm⁻¹ raised to that, which understates the entropy of what is loosely bound.", "°C": [200, 300, 400], "rev-vdW-DF2_zero_point_change_on_adsorbing_eV": 0.09, "free_energy_of_adsorption_at_10_Pa_eV": {"rev-vdW-DF2": [0.1, 0.37, 0.63], "r²SCAN+rVV10": [-0.08, 0.18, 0.44], "optB88-vdW": [0.06, 0.32, 0.58]}, "log10_rate_constant_per_s": {"rev-vdW-DF2": [5.3, 7.3, 8.8], "r²SCAN+rVV10": [3.3, 5.7, 7.4], "optB88-vdW": [4.8, 6.9, 8.4], "range": [2.0, 1.6, 1.4]}, "unbound_at_this_structure_or_too_weakly_bound_for_a_rate_in": ["RPBE"]}, "in_rev-vdW-DF2": {"bonded": "C to 1 Ni; O to 2 Al", "bonds_to_the_slab_Å": {"C1–Ni(s)": [1.95], "O4–Al(s)": [1.93, 1.93]}, "own_bonds_Å": {"C1–H2": 1.1, "C1–H3": 1.1, "C1–O4": 1.46}, "bader_charge_e": -1.13, "bader_charges_e": {"C1": 0.21, "H2": 0.02, "H3": 0.02, "O4": -1.38}, "work_function_eV": {"clean": 4.89, "with_it": 4.67}, "d_band_centre_of_the_bonded_atoms_when_clean_eV": -1.53, "largest_move_of_a_slab_atom_Å": 0.35, "wavenumbers_cm-1": "173 195 322 359 479 645 795 1116 1148 1421 2958 3026", "poses_and_their_eV_above_it_on_the_structures_mesh": [["C to 1 Ni; O to 2 Al", 0.0], ["C to 1 Al and 1 Ni; O to 1 Al and 1 Ni", 0.22], ["C to 1 Al and 1 Ni; O to 1 Al", 0.23], ["C to 1 Ni; O to 1 Al and 1 Ni", 0.23], ["C to 1 Al; O to 1 Al and 1 Ni", 0.28]], "structure_Å": "C1 0.00 0.00 1.76; H2 -0.69 -0.61 2.35; H3 0.35 0.86 2.35; O4 1.15 -0.82 1.37; Ni(s) -0.56 0.40 -0.07; Al(s) 2.20 0.16 0.07; Al(s) 0.58 -2.13 0.07"}, "run_times": ["a search for a fragment's poses with the learned potential PET-MAD (68 atoms): 143 s on 16 vCPUs (AMD EPYC).", "relaxations with a learned potential, and not DFT (68 atoms): 10 s on one shared H100.", "rev-vdW-DF2 relaxation of a slab, 6 runs (64 to 68 atoms): 23 to 71 s each on 16 vCPUs (AMD EPYC).", "rev-vdW-DF2 single point on a slab, with a search for lower electronic states, 3 runs (64 to 68 atoms): 11 to 210 s each on 16 vCPUs (AMD EPYC).", "r²SCAN+rVV10 single point on a slab, with a search for lower electronic states, 2 runs (64 to 68 atoms): 71 to 106 s each on 16 vCPUs (AMD EPYC).", "optB88-vdW single point on a slab, with a search for lower electronic states, 2 runs (64 to 68 atoms): 18 to 35 s each on 16 vCPUs (AMD EPYC).", "RPBE single point on a slab, with a search for lower electronic states, 2 runs (64 to 68 atoms): 17 to 26 s each on 16 vCPUs (AMD EPYC).", "rev-vdW-DF2 force constants of an adsorbate by finite differences in the DFT code (68 atoms): 293 s on 16 vCPUs (AMD EPYC)."]}